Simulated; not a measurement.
{"formula": "Ca2AlRuO6", "space_group": "C2/m", "property": "phonon spectrum", "method": {"name": "harmonic phonons by finite displacements in r²SCAN", "program": "Our DFT code for the forces and phonopy 4.13 for the interpolation, with our own scripts for the force constants and sums", "known_error": "In our tests of r²SCAN, 11 of 136 crystals with a measured structure had an imaginary mode, and in 7 crystals whose lowest mode was at 20i to 73i cm⁻¹, VASP's lay within 9 cm⁻¹ of it."}, "notes": ["The force constants are from frozen waves at 8 distinct wavevectors, on a superlattice that is at least 10 Å across.", "In its magnetic state the force constants repeat in a cell 2 times the primitive one, in which modes are counted.", "The LO–TO splitting is from Born charges and ε∞ found by perturbation theory in our DFT code with PBEsol+U, on the crystal as relaxed in PBEsol+U, with a U of 3.5 eV on Ru, so the longitudinal modes and the highest frequency are less sure than the rest.", "The modes are counted in a larger cell than the crystal's primitive one, and each wave holds several of the crystal's own. So Γ, the zone's boundary and a wave that doubles the cell are here the larger cell's, and no frequency counts as the crystal's value at one of those.", "A negative frequency is an imaginary one.", "Wavevectors q are in the reciprocal axes of the conventional cell.", "The remaining notes are on the crystal's structure and ground state.", "r²SCAN can choose the wrong magnetic order, or give one to a crystal that really has none."], "caution": "Some of these results are doubtful; see the notes after them.", "structure": {"cell": {"a": 9.217, "b": 5.326, "c": 5.368, "beta": 125.58}, "sites": [["Ca", "4i", 0.2506, 0, 0.76], ["Al", "2a", 0, 0, 0], ["Ru", "2d", 0, 0.5, 0.5], ["O", "4i", 0.2467, 0, 0.3251], ["O", "8j", 0.0424, 0.2467, 0.7958]], "relaxed_in": "r²SCAN", "starting_structure": "a calculated one from the Alexandria database"}, "values": {"has_imaginary_modes": true, "most_imaginary_frequency_cm-1": -109, "most_imaginary_at": "Γ, in the larger cell", "highest_frequency_cm-1": 816, "dispersion_in_the_larger_cell_cm-1": {"(ζ, 0, 0)": {"ζ = 0": [-109, 0, 0, 0, 85, 105, 107, 141, 158, 174, 176, 190, 205, 206, 208, 211, 223, 224, 226, 226, 244, 272, 276, 284, 290, 310, 321, 322, 339, 342, 349, 352, 356, 377, 382, 390, 398, 424, 430, 430, 437, 450, 462, 476, 488, 489, 496, 497, 578, 582, 595, 633, 635, 648, 668, 669, 724, 745, 795, 815], "ζ = 1/4*": [-101, -16, 49, 81, 91, 108, 125, 143, 164, 171, 172, 186, 197, 202, 204, 206, 213, 229, 233, 237, 238, 244, 277, 284, 299, 313, 320, 335, 343, 345, 349, 350, 356, 374, 377, 397, 401, 413, 419, 427, 443, 457, 460, 476, 483, 484, 494, 495, 584, 588, 593, 633, 635, 637, 669, 670, 736, 748, 801, 815], "ζ = 1/2": [-76, -76, 90, 90, 118, 118, 156, 156, 162, 162, 182, 182, 190, 190, 197, 197, 202, 202, 232, 232, 243, 243, 281, 281, 316, 316, 333, 333, 341, 341, 350, 350, 360, 360, 391, 391, 403, 403, 416, 416, 453, 453, 471, 471, 477, 477, 494, 494, 588, 588, 612, 612, 634, 634, 670, 670, 749, 749, 810, 810]}, "(0, ζ, 0)": {"ζ = 0": [-109, 0, 0, 0, 85, 105, 107, 141, 174, 176, 190, 199, 201, 205, 206, 208, 211, 225, 226, 226, 244, 272, 276, 284, 290, 315, 321, 322, 334, 339, 351, 351, 356, 377, 384, 390, 397, 408, 430, 437, 446, 450, 462, 476, 481, 488, 489, 496, 578, 582, 595, 634, 635, 648, 669, 669, 724, 747, 795, 815], "ζ = 1/4*": [-32, 61, 66, 114, 122, 123, 142, 151, 170, 178, 186, 192, 197, 198, 204, 210, 222, 224, 230, 232, 246, 253, 283, 295, 303, 320, 322, 331, 342, 347, 347, 348, 354, 378, 383, 386, 392, 418, 424, 425, 437, 442, 464, 469, 478, 488, 493, 493, 567, 576, 585, 624, 635, 646, 675, 676, 746, 759, 797, 813], "ζ = 1/2": [99, 100, 115, 115, 144, 145, 160, 161, 171, 171, 181, 181, 201, 201, 211, 213, 215, 215, 237, 237, 261, 262, 317, 317, 324, 324, 326, 329, 331, 336, 337, 337, 370, 371, 372, 372, 396, 396, 426, 427, 449, 450, 452, 453, 485, 485, 492, 492, 553, 553, 603, 604, 638, 639, 680, 681, 771, 772, 802, 802]}, "(0, 0, ζ)": {"ζ = 0": [-109, 0, 0, 0, 85, 105, 107, 141, 158, 174, 176, 190, 205, 205, 208, 209, 211, 224, 226, 226, 251, 272, 276, 284, 290, 310, 321, 322, 339, 342, 345, 352, 356, 377, 378, 390, 398, 414, 430, 430, 442, 450, 462, 476, 488, 489, 496, 522, 578, 582, 595, 633, 635, 641, 648, 669, 724, 766, 795, 815], "ζ = 1/4*": [-35, 64, 98, 122, 126, 136, 141, 151, 154, 163, 169, 182, 186, 195, 198, 203, 206, 211, 230, 234, 246, 256, 263, 275, 298, 308, 324, 333, 346, 349, 352, 359, 376, 387, 391, 391, 398, 409, 410, 417, 423, 449, 452, 458, 485, 490, 517, 530, 559, 565, 573, 619, 636, 647, 653, 660, 765, 780, 801, 816], "ζ = 1/2": [81, 94, 109, 128, 141, 149, 149, 155, 165, 168, 170, 175, 179, 180, 192, 204, 225, 231, 234, 245, 247, 259, 264, 269, 289, 302, 315, 346, 351, 354, 355, 367, 368, 376, 390, 406, 408, 410, 413, 417, 424, 429, 429, 436, 489, 501, 537, 539, 541, 550, 550, 558, 652, 655, 665, 666, 791, 794, 810, 813]}}, "density_of_states": {"bin_width_cm-1": 50, "percent_of_modes": [0, 2, 8, 12, 11, 5, 11, 10, 10, 6, 3, 5, 4, 4, 0, 4, 2], "percent_imaginary": 0.4}, "mean_frequency_cm-1": null, "zero_point_energy_meV_per_atom": null, "vibrational_entropy_J_per_K_mol_atoms": null, "isochoric_heat_capacity_J_per_K_mol_atoms": null}, "ground_state": {"method": "r²SCAN", "program": "our DFT code", "energy_above_hull_meV_per_atom": 0, "magnetic_order": "antiferromagnetic"}, "notes_on_the_results": {"notes": ["There are imaginary modes at 2 of the 8 wavevectors that were calculated. The lowest calculated mode is 109i cm⁻¹ at Γ. It has 65% of its kinetic energy on O and 35% on Ca. O moves furthest. So the crystal would distort at 0 K, unless zero-point motion prevents it. Heat can make such a structure stable, which harmonic phonons can't show.", "At Γ the optical modes are at 109i, 85, 105, 107, 141, 158, 174, 176, 190, 201, 205, 206, 208, 211, 225, 226, 226, 244, 272, 276, 284, 290, 310, 321, 322, 334, 339, 342, 351, 352, 356, 377, 384, 390, 397, 430, 430, 437, 446, 450, 462, 476, 488, 489, 496, 578, 582, 595, 633, 634, 635, 648, 669, 669, 725, 795 and 815 cm⁻¹. That is without the field of a longitudinal wave, which raises no mode above the highest.", "On the zone's boundary, where a wave doubles the cell, the lowest mode at each point is 76i cm⁻¹ at q = (1/2, 0, 0), 81 cm⁻¹ at q = (0, 0, 1/2), 84 cm⁻¹ at q = (1/2, 0, −1/2), 85 cm⁻¹ at q = (1/2, 1/2, 0), 99 cm⁻¹ at q = (0, 1/2, 0), 124 cm⁻¹ at q = (1/2, 1/2, −1/2) and 138 cm⁻¹ at q = (0, 1/2, 1/2).", "The sums over the modes don't count as values, since they need every mode to be real. With every imaginary mode, which is 0.4% of all, taken as a real one of the same size, the sums over the zone give a mean frequency of 369 cm⁻¹, a zero-point energy of 68.6 meV per atom, and at 298 K an entropy of 17.9 and a heat capacity of 18.9 J/(K·mol of atoms). The lowest gap in the spectrum runs from 681 to 724 cm⁻¹.", "The forces are those of its calculated antiferromagnetic order at 0 K.", "The dispersion's lines are in the reciprocal axes of the conventional cell, and run from Γ up to the wave that doubles the cell in which modes are counted, so each point also has the modes that are folded onto it. A point with * is interpolated, which is least sure for the lowest branches, and can make a real mode imaginary. At ζ = 0 the longitudinal modes have their shift for that direction.", "The remaining notes are on the crystal's structure and ground state.", "In rougher runs, whose k-points may differ, another magnetic order lies only 1.7 meV per Ru above the one that is given, and has a gap in r²SCAN that is about 0.4 eV narrower.", "Without a U, the gap in r²SCAN of a compound with moments on an open d shell can be several times too narrow.", "The ground state leaves out spin–orbit coupling, which is strong on Ru, and can change or remove the moments, and with them the order and any gap."]}, "run_times": {"this_property": ["Our DFT code, r²SCAN single point, 139 runs (spin-polarised): from 22 s (40 atoms, 4×4×4 k-mesh) to 2.1 min (80 atoms, 32 k-points) on 16 vCPUs, summing to 2.2 h.", "Our DFT code, PBEsol+U single point, 2 runs (40 atoms, spin-polarised): 11 s (3×3×3 k-mesh) and 26 s (100 k-points) on 16 vCPUs.", "Our DFT code, PBEsol+U relaxation (40 atoms, 3×3×3 k-mesh, spin-polarised, 6 steps): 19 s on 16 vCPUs (AMD EPYC).", "Our DFT code, PBEsol+U single point with band energies, 2 runs (40 atoms, 100 k-points, spin-polarised): 47 s (bands at 44 k-points) and 50 s (bands at 31 k-points) on 16 vCPUs (AMD EPYC).", "Our DFT code, PBEsol+U DFPT permittivity and Born charges with their ground state (40 atoms, 60 k-points, further k-points of its own for the field's response, spin-polarised): 2.0 min on 16 vCPUs (AMD EPYC).", "phonopy, phonon spectrum and thermal properties from given force constants (20 atoms): 7 s on 4 vCPUs (AMD EPYC).", "phonopy, phonon density of states from given force constants (20 atoms): 3 s on 4 vCPUs (AMD EPYC).", "phonopy, phonon dispersion from given force constants (20 atoms): 2 s on 4 vCPUs (AMD EPYC).", "Together these used 37 vCPU-hours."]}}